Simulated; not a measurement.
{"formula": "La3Ni4Ga2", "space_group": "C2/m", "property": "Raman spectrum", "method": {"name": "harmonic modes at Γ, from force constants by perturbation theory in r²SCAN", "program": "The DFT code, with our own scripts for the modes and their symmetries", "known_error": "In our tests on 8 metals, half of 23 measured Raman lines were met within 2.1%, but three were 13 to 15% off."}, "notes": ["The lines' areas aren't calculated.", "The k-points can move a metal's low modes far: in our tests a denser mesh raised one by half in one metal, and made a large imaginary one real in another."], "caution": "Some of these results are doubtful; see the notes after them.", "structure": {"cell": {"a": 10.274, "b": 4.228, "c": 8.187, "beta": 98.42}, "sites": [["La", "2a", 0, 0, 0], ["La", "4i", 0.3766, 0, 0.6194], ["Ni", "4i", 0.085, 0, 0.6408], ["Ni", "4i", 0.2561, 0, 0.912], ["Ga", "4i", 0.3239, 0, 0.2103]], "relaxed_in": "r²SCAN", "starting_structure": "a calculated one from the Materials Project"}, "values": {"lines_allowed_by_symmetry": 12, "strongest_line_cm-1": null, "strongest_line_percent_of_area": null, "strongest_line_efficiency_1e-9_per_cm_per_sr": null, "total_efficiency_1e-9_per_cm_per_sr": null, "lines": [{"frequency_cm-1": 65, "symmetry": "Ag", "kinetic_energy_and_motion": "La 36%, Ni 32%, Ga 32%"}, {"frequency_cm-1": 73, "symmetry": "Bg", "kinetic_energy_and_motion": "La 92%"}, {"frequency_cm-1": 92, "symmetry": "Ag", "kinetic_energy_and_motion": "La 80%, Ga 16%"}, {"frequency_cm-1": 106, "symmetry": "Bg", "kinetic_energy_and_motion": "Ni 63%, Ga 29%"}, {"frequency_cm-1": 108, "symmetry": "Ag", "kinetic_energy_and_motion": "Ni 98%"}, {"frequency_cm-1": 118, "symmetry": "Ag", "kinetic_energy_and_motion": "Ga 49%, Ni 33%, La 18%"}, {"frequency_cm-1": 128, "symmetry": "Ag", "kinetic_energy_and_motion": "La 51%, Ni 47%"}, {"frequency_cm-1": 141, "symmetry": "Ag", "kinetic_energy_and_motion": "Ni 94%"}, {"frequency_cm-1": 152, "symmetry": "Bg", "kinetic_energy_and_motion": "Ni 73%, Ga 27%"}, {"frequency_cm-1": 165, "symmetry": "Ag", "kinetic_energy_and_motion": "Ga 52%, Ni 37%"}, {"frequency_cm-1": 206, "symmetry": "Ag", "kinetic_energy_and_motion": "Ni 57%, Ga 43%"}, {"frequency_cm-1": 252, "symmetry": "Bg", "kinetic_energy_and_motion": "Ni 59%, Ga 41%"}], "optical_modes_by_where_symmetry_allows_them": {"Raman": "8Ag + 4Bg", "infrared": "4Au + 8Bu"}}, "ground_state": {"method": "r²SCAN", "program": "dft", "energy_above_hull_meV_per_atom": 18, "magnetic_order": "none"}, "notes_on_the_results": {"notes": ["In r²SCAN the crystal has no gap, so any laser would be in resonance.", "A separate calculation of its harmonic spectrum, by frozen waves, found no imaginary mode at its own wavevectors."]}, "run_times": {"this_property": ["r²SCAN DFPT Γ-point phonons with their ground state (9 atoms, 480 k-points): 34 min on 16 vCPUs (AMD EPYC)."]}}